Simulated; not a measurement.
{"formula": "La2In5Bi5", "space_group": "C2/m", "property": "relaxed structure and formation energy", "method": {"name": "r²SCAN+rVV10", "program": "dft"}, "notes": ["The values with spin–orbit coupling rest on a further run, with no atom moved. All the others leave it out.", "The hull is built from a list of measured and predicted phases of these elements, in the same method. Most of those were relaxed by a learned potential and then loosely by DFT, which in a few left the potential's cell as it was.", "Without spin–orbit coupling, which lowers free atoms of Tl, Pb, Bi and Po, the cohesive energy is too high.", "The states at the Fermi level are averaged over about 0.1 eV.", "A label such as In1 counts that element's sites, in the structure's order.", "The formation energy is relative to double hcp La, fcc In and rhombohedral Bi.", "Our list of phases has no other structure of this formula, so none was compared."], "structure": {"cell": {"a": 17.535, "b": 4.844, "c": 10.585, "beta": 125.76}, "sites": [["La", "4i", 0.1458, 0, 0.5348], ["In", "2a", 0, 0, 0], ["In", "4i", 0.0806, 0, 0.8036], ["In", "4i", 0.2028, 0, 0.2467], ["Bi", "2d", 0, 0.5, 0.5], ["Bi", "4i", 0.2905, 0, 0.9379], ["Bi", "4i", 0.4109, 0, 0.7309]], "relaxed_in": "r²SCAN+rVV10", "before_relaxation": {"source": "a calculated one from the Alexandria database", "space_group": "C2/m", "cell": {"a": 17.297, "b": 4.958, "c": 10.627, "beta": 124.43}, "sites": [["La", "4i", 0.1469, 0, 0.5306], ["In", "2a", 0, 0, 0], ["In", "4i", 0.08, 0, 0.7971], ["In", "4i", 0.21, 0, 0.2541], ["Bi", "2d", 0, 0.5, 0.5], ["Bi", "4i", 0.2948, 0, 0.9375], ["Bi", "4i", 0.4111, 0, 0.7309]]}}, "values": {"formation_energy_eV_per_atom": -0.358, "energy_above_hull_meV_per_atom": 97, "cohesive_energy_eV_per_atom": 3.23, "band_gap_eV": 0.0, "states_at_fermi_level_per_eV_per_atom": 0.41, "unenhanced_sommerfeld_coefficient_mJ_per_K2_per_mol_of_atoms": 0.96, "density_g_per_cm3": 8.63, "volume_Å3_per_atom": 30.4, "magnetic_order": "none", "formation_energy_with_spin_orbit_eV_per_atom": -0.364, "band_gap_with_spin_orbit_eV": 0.0, "states_at_fermi_level_with_spin_orbit_per_eV_per_atom": 0.33, "dimensions_of_bonding": 3, "is_polar": false, "nearest_neighbours_Å": {"In–In": 2.93, "In–Bi": 3.07, "La–In": 3.33, "La–Bi": 3.38}, "neighbours": {"La": "5 In at 3.33 to 3.72 Å and 6 Bi at 3.38 to 3.83 Å", "In1": "4 In (2 at 2.93 and 2 at 3.12 Å) and 4 Bi at 3.35 Å", "In2": "7 Bi at 3.07 to 3.59 Å, 1 In at 3.12 Å and 2 La at 3.46 and 3.63 Å", "In3": "1 In at 2.93 Å, 4 Bi (2 at 3.16 and 2 at 3.23 Å) and 3 La (2 at 3.33 and 1 at 3.72 Å)", "Bi1": "4 La at 3.38 Å, 2 Bi at 3.59 Å and 4 In at 3.59 Å", "Bi2": "5 In (1 at 3.07, 2 at 3.16 and 2 at 3.35 Å), 2 Bi at 3.43 Å and 1 La at 3.46 Å", "Bi3": "6 In (2 at 3.23, 2 at 3.35 and 2 at 3.56 Å), 3 La (2 at 3.39 and 1 at 3.83 Å) and 2 Bi at 3.59 and 3.83 Å"}, "lowest_mixture_of_other_formulas": [{"formula": "InBi", "space_group": "F-43m", "share_of_atoms": 0.5, "formation_energy_eV_per_atom": -0.04, "structure_is_from": "the Materials Project"}, {"formula": "LaBi", "space_group": "Fm-3m", "share_of_atoms": 0.333, "formation_energy_eV_per_atom": -1.305, "structure_is_from": "the Materials Project"}, {"formula": "In", "share_of_atoms": 0.167}], "energy_above_that_mixture_meV_per_atom": 97}, "notes_on_the_results": {"notes": ["DFT reaches this structure both by itself and after a learned potential has taken the relaxation's first steps. No distortion of lower symmetry was looked for, except any that an order of spins or orbitals brings, so the crystal may be unstable against one.", "The InBi in the mixture lies 13 meV per atom below a measured form, which is in space group P4/nmm (COD 9008957).", "No moments survive from a start with parallel spins."], "on_the_method": {"known_error": "On compounds with a large volume per atom in our tests, it missed measured formation enthalpies by 0.06 eV per atom and volumes by 1.7% on average. Its competing phases and elements may have used any of our builds. Put on one zero, their energies agreed within 0.13 meV per atom in nine of ten, but about one magnetic run in fifty ended in another state."}}, "run_times": {"relaxation_and_ground_state": ["The learned potential PET-MAD, first guess at the structure, which DFT may not use (12 atoms): 12 s on 4 vCPUs (AMD EPYC).", "r²SCAN+rVV10 single point, 2 runs (12 atoms, spin-polarised): 38 s (30 k-points) and 38 s (36 k-points) on 4 vCPUs (Intel Xeon).", "r²SCAN+rVV10 single point, 3 runs (12 atoms): from 15 s (96 k-points, light settings) to 20 s (240 k-points) on 16 vCPUs (Intel Xeon), summing to 54 s.", "r²SCAN+rVV10 relaxation, 4 runs (12 atoms): from 18 s (48 k-points, 6 steps) to 50 s (120 k-points, 11 steps) on 16 vCPUs (Intel Xeon), summing to 2.6 min.", "r²SCAN+rVV10 single point with band energies (12 atoms, 135 k-points, bands at 180 k-points): 36 s on 16 vCPUs (Intel Xeon).", "r²SCAN+rVV10 single point with density of states (12 atoms, 60 k-points, 480-point k-mesh for the density of states): 25 s on 16 vCPUs (Intel Xeon).", "r²SCAN+rVV10+SOC single point with density of states (12 atoms, 60 k-points, 480-point k-mesh for the density of states): 48 s on 16 vCPUs (AMD EPYC).", "Together these used 91 vCPU-minutes."]}}